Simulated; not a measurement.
{"formula": "MgBeTe2", "space_group": "Pmn2_1", "property": "phonon spectrum", "method": {"name": "harmonic phonons by finite displacements in r²SCAN+rVV10", "program": "The DFT code for the forces and phonopy 4.13 for the dynamical matrices, with our own scripts for the force constants, their interpolation and the sums", "known_error": "In our tests of r²SCAN on insulators without moments, the highest optical frequency at Γ, without any longitudinal shift, was typically 1.3% from the measured one (91 crystals) and the entropy at 298 K 1.2% (62), with nine in ten within about 6 and 4%, but one soft polar mode was 30% too low. Those tests had phonopy's usual interpolation, and not this one, which hasn't been tested against measurement. It's least sure for the softest sound waves, which it can make too stiff or too soft, and so for the displacements, above all in layers, chains or molecules."}, "notes": ["The force constants are from frozen waves at 8 distinct wavevectors, on a superlattice that is at least 8 Å across.", "The LO–TO splitting is from Born charges and ε∞ found by perturbation theory with r²SCAN.", "The optical frequencies at Γ are without the shift of the longitudinal modes.", "On a superlattice under 10 Å across the displacements may be off by 5% or more, since it has few of the long waves on which they rest.", "The sums over the modes are given whether or not the crystal survives to each temperature, and leave out anharmonicity and thermal expansion.", "An instability between the calculated wavevectors could be missed, as could a weak one to a uniform strain.", "The Debye temperature is that of a Debye spectrum with the same mean frequency, and can lie far from the usual one, which rests on the sound waves.", "Wavevectors q are in the reciprocal axes of the conventional cell.", "The values leave out spin–orbit coupling.", "The remaining notes are on the crystal's structure and ground state.", "The gap in r²SCAN+rVV10 is typically 20 to 30% too narrow, by our tests.", "With spin–orbit coupling a gap in r²SCAN+rVV10 is usually too narrow, so it needn't be nearer the real one than the gap without."], "values": {"has_imaginary_modes": false, "highest_frequency_cm-1": 475, "optical_frequencies_at_gamma_cm-1": [48, 59, 67, 86, 89, 101, 121, 123, 142, 246, 248, 250, 262, 268, 279, 349, 382, 413, 430, 435, 474], "highest_longitudinal_frequency_at_gamma_cm-1": 475, "frequencies_at_zone_boundary_cm-1": {"q = (0, 1/2, 0)": [28, 38, 44, 53, 59, 75, 83, 87, 100, 109, 120, 143, 246, 248, 251, 269, 272, 289, 349, 382, 412, 440, 450, 469], "q = (0, 0, 1/2)": [43, 43, 51, 51, 63, 63, 68, 68, 101, 101, 142, 142, 248, 248, 256, 256, 286, 286, 367, 367, 435, 435, 463, 463], "q = (0, 1/2, 1/2)": [44, 44, 52, 52, 68, 68, 73, 73, 115, 115, 127, 127, 248, 248, 257, 257, 285, 285, 366, 366, 434, 434, 457, 457], "q = (1/2, 0, 1/2)": [49, 49, 55, 55, 90, 90, 101, 101, 126, 126, 138, 138, 252, 252, 262, 262, 270, 270, 380, 380, 416, 416, 440, 440], "q = (1/2, 0, 0)": [55, 55, 69, 69, 77, 77, 102, 102, 117, 117, 140, 140, 249, 249, 261, 261, 275, 275, 376, 376, 400, 400, 466, 466], "q = (1/2, 1/2, 1/2)": [62, 62, 70, 70, 90, 90, 98, 98, 117, 117, 138, 138, 253, 253, 262, 262, 270, 270, 380, 380, 405, 405, 443, 443], "q = (1/2, 1/2, 0)": [62, 62, 72, 72, 85, 85, 103, 103, 120, 120, 129, 129, 250, 250, 260, 260, 276, 276, 376, 376, 396, 396, 463, 463]}, "dispersion_cm-1": {"(ζ, 0, 0)": {"ζ = 0": [0, 0, 0, 48, 60, 67, 86, 89, 101, 121, 123, 142, 246, 250, 262, 263, 268, 279, 349, 413, 421, 430, 435, 474], "ζ = 1/8*": [18, 26, 39, 56, 64, 68, 85, 94, 99, 123, 125, 140, 248, 248, 263, 265, 268, 276, 354, 405, 420, 432, 440, 465], "ζ = 1/4*": [36, 47, 64, 67, 67, 79, 82, 94, 108, 129, 129, 134, 247, 250, 264, 266, 269, 273, 363, 394, 409, 429, 453, 454], "ζ = 3/8*": [49, 55, 70, 70, 75, 76, 92, 103, 113, 124, 136, 137, 248, 250, 262, 263, 271, 277, 371, 383, 401, 411, 461, 463], "ζ = 1/2": [55, 55, 69, 69, 77, 77, 102, 102, 117, 117, 140, 140, 249, 249, 261, 261, 275, 275, 376, 376, 400, 400, 466, 466]}, "(0, ζ, 0)": {"ζ = 0": [0, 0, 0, 48, 59, 67, 86, 89, 101, 121, 123, 142, 246, 248, 250, 268, 274, 290, 349, 382, 413, 435, 456, 475], "ζ = 1/8*": [9, 13, 22, 47, 59, 68, 86, 88, 103, 115, 125, 142, 246, 248, 250, 268, 274, 290, 349, 382, 413, 436, 456, 474], "ζ = 1/4*": [17, 25, 42, 44, 59, 66, 87, 89, 106, 107, 125, 143, 246, 248, 250, 268, 273, 290, 349, 382, 413, 437, 454, 472], "ζ = 3/8*": [24, 37, 40, 58, 59, 62, 87, 91, 98, 109, 122, 143, 246, 248, 251, 268, 272, 289, 349, 382, 413, 439, 451, 470], "ζ = 1/2": [28, 38, 44, 53, 59, 75, 83, 87, 100, 109, 120, 143, 246, 248, 251, 269, 272, 289, 349, 382, 412, 440, 450, 469]}, "(0, 0, ζ)": {"ζ = 0": [0, 0, 0, 48, 59, 67, 86, 89, 101, 121, 123, 142, 246, 248, 251, 262, 279, 288, 349, 382, 422, 430, 453, 474], "ζ = 1/8*": [16, 17, 27, 48, 59, 66, 83, 85, 94, 127, 127, 140, 247, 248, 252, 261, 280, 288, 351, 381, 424, 431, 454, 472], "ζ = 1/4*": [31, 32, 46, 52, 58, 64, 70, 82, 83, 129, 135, 137, 247, 248, 252, 260, 282, 287, 355, 378, 428, 433, 456, 470], "ζ = 3/8*": [40, 45, 46, 54, 60, 60, 71, 76, 82, 118, 140, 140, 247, 248, 254, 258, 285, 287, 360, 373, 432, 435, 460, 466], "ζ = 1/2": [43, 43, 51, 51, 63, 63, 68, 68, 101, 101, 142, 142, 248, 248, 256, 256, 286, 286, 367, 367, 435, 435, 463, 463]}}, "density_of_states": {"bin_width_cm-1": 25, "percent_of_modes": [0, 5, 15, 12, 9, 9, 0, 0, 0, 4, 17, 4, 0, 0, 3, 6, 5, 6, 5]}, "mean_frequency_cm-1": 213, "mean_frequency_by_element_cm-1": {"Mg": 239, "Be": 402, "Te": 105}, "debye_temperature_of_the_mean_frequency_K": 409, "widest_gap_cm-1": 102, "branch_groups": [{"branches": 12, "range_cm-1": [0, 143], "kinetic_energy_percent": {"Te": 92}}, {"branches": 6, "range_cm-1": [245, 290], "kinetic_energy_percent": {"Mg": 86, "Te": 13}}, {"branches": 6, "range_cm-1": [349, 475], "kinetic_energy_percent": {"Be": 95}}], "zero_point_energy_meV_per_atom": 39.6, "vibrational_free_energy_meV_per_atom": {"50 K": 39, "100 K": 34, "200 K": 15, "298 K": -14, "600 K": -143, "1000 K": -373}, "vibrational_entropy_J_per_K_mol_atoms": {"50 K": 4.9, "100 K": 12.3, "200 K": 23.9, "298 K": 32.3, "600 K": 48.7, "1000 K": 61.2}, "isochoric_heat_capacity_J_per_K_mol_atoms": {"50 K": 7.8, "100 K": 13.6, "200 K": 19.8, "298 K": 22.2, "600 K": 24.2, "1000 K": 24.7}, "isochoric_specific_heat_at_298_K_J_per_g_K": 0.308, "mean_on_site_force_constant_N_per_m": {"Mg": 89, "Be": 89, "Te": 115}, "rms_displacement_along_one_axis_at_298_K_Å": {"Mg": 0.126, "Be": 0.115, "Te": 0.106}, "rms_displacement_along_one_axis_at_0_K_Å": {"Mg": 0.061, "Be": 0.073, "Te": 0.041}, "rms_displacement_by_axis_at_298_K_Å": {"Mg": {"a": 0.131, "b": 0.12, "c": 0.127}, "Be": {"a": 0.117, "b": 0.114, "c": 0.114}, "Te": {"a": 0.109, "b": 0.102, "c": 0.108}}}, "structure": {"cell": {"a": 4.21, "b": 8.663, "c": 6.021}, "sites": [["Mg", "2a", 0, 0.1397, 0], ["Be", "2a", 0, 0.6099, 0.0027], ["Te", "2a", 0, 0.3987, 0.2755], ["Te", "2a", 0, 0.8535, 0.2079]], "relaxed_in": "r²SCAN+rVV10", "starting_structure": "a calculated one from the Alexandria database"}, "ground_state": {"method": "r²SCAN+rVV10", "program": "dft", "energy_above_hull_meV_per_atom": 49, "magnetic_order": "none"}, "notes_on_the_results": {"notes": ["For the interpolation, each force constant, apart from the dipoles' part, which is summed by Ewald's method, is shared among its pair's periodic images, with weights that fall as the seventh power of their distance, and the shares are then adjusted to meet Born and Huang's conditions of rotational invariance and zero stress. That leaves the modes at the superlattice's own wavevectors as they were calculated.", "The zone's boundary is listed only where a wave doubles the cell. The softest mode there has 90% of its kinetic energy on Te, and moves the atoms mostly along a.", "The dispersion's lines are in the reciprocal axes of the conventional cell, and run from Γ up to the wave that doubles the primitive cell. A point with * is interpolated, which is least sure for the lowest branches, and can make a real mode imaginary, or an imaginary one real. At ζ = 0 the longitudinal modes have their shift for that direction. On a superlattice under 10 Å across, a low mode with * can be off by half or more, as one was in our test of HfVGe."]}, "run_times": {"this_property": ["r²SCAN+rVV10 single point (8 atoms, 128 k-points): 27 s on 4 vCPUs (AMD EPYC).", "r²SCAN+rVV10 single point, 64 runs: from 7 s (8 atoms, 128 k-points) to 27 s (16 atoms, 64 k-points) on 16 vCPUs (AMD EPYC), summing to 18 min.", "r²SCAN DFPT permittivity and Born charges with their ground state (8 atoms, 80 k-points, further k-points of its own for the field's response): 32 s on 16 vCPUs (AMD EPYC).", "phonopy, phonon spectrum and thermal properties from given force constants (8 atoms): 2 s on 4 vCPUs (Intel Xeon).", "phonopy, phonon spectrum and thermal properties from given force constants (8 atoms): 6 s on 1 vCPU (Intel Xeon).", "phonopy, phonon density of states from given force constants (8 atoms): 1 s on 1 vCPU (Intel Xeon).", "phonopy, phonon dispersion from given force constants (8 atoms): 1 s on 1 vCPU (Intel Xeon).", "Together these used 5.0 vCPU-hours."]}}